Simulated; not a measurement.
{"material": "amorphous As₉S₈₅Se₆", "nominal_atomic_percent": {"As": 9.0, "S": 85.0, "Se": 6.0}, "how_its_cells_were_made": "A learned potential (a NEP) cooled 6 melts of about 100 atoms (starting temperature 1200 K) at 0.7 K/ps, under 0.3 GPa, and another, PET-MAD, annealed them. VASP, in r²SCAN+rVV10 without spin, then relaxed each glass's atoms and volume at 0 K. The melts were cooled under a load, which was chosen to bring six trial glasses near their measured densities. So fast a quench leaves more disorder than a real glass has, and the composition may really crystallise or unmix.", "cell": "Number 5 of 6. One cell's values scatter about the glass's.", "atoms_in_the_cell": {"As": 10, "S": 87, "Se": 6}, "structure": {"method": "A learned potential's quench, last relaxed in r²SCAN+rVV10 by our DFT code.", "cubic_cell_side_angstrom": 14.209, "positions_angstrom": {"As": [[11.54, 12.9, 0.89], [3.25, 3.05, 1.26], [2.56, 5.13, 10.01], [10.47, 1.91, 5.65], [1.78, 13.29, 9.93], [9.95, 6.69, 8.08], [4.05, 1.64, 12.71], [10.22, 9.85, 8.62], [2.0, 6.78, 13.99], [4.96, 0.46, 2.68]], "S": [[2.9, 0.88, 1.81], [7.09, 2.37, 6.87], [3.68, 11.58, 1.89], [6.19, 0.11, 0.79], [10.6, 10.29, 13.32], [0.83, 7.36, 12.12], [5.76, 2.62, 2.93], [13.89, 12.5, 10.29], [12.32, 13.65, 13.1], [4.59, 8.59, 8.54], [2.82, 4.18, 3.19], [2.7, 0.76, 5.34], [11.59, 11.54, 3.72], [13.47, 6.43, 9.37], [8.26, 2.32, 10.98], [13.12, 11.24, 7.32], [12.97, 5.97, 14.17], [9.35, 13.33, 0.65], [5.68, 6.81, 1.34], [3.02, 2.87, 9.85], [9.29, 1.6, 3.72], [4.82, 2.68, 10.83], [13.57, 11.88, 3.19], [5.94, 3.89, 7.66], [1.96, 10.51, 1.38], [4.19, 13.62, 12.23], [8.01, 11.0, 10.78], [9.54, 13.16, 6.58], [2.74, 11.28, 9.39], [6.96, 6.93, 4.39], [10.25, 5.35, 1.85], [10.6, 6.31, 3.62], [10.34, 7.99, 9.92], [10.35, 8.69, 0.41], [0.27, 6.67, 1.21], [7.63, 12.47, 3.76], [7.65, 6.66, 8.01], [1.01, 9.41, 11.92], [7.29, 7.5, 2.43], [11.93, 8.83, 1.75], [9.59, 2.94, 9.73], [13.02, 12.92, 8.48], [6.12, 1.74, 13.75], [13.99, 7.69, 7.83], [2.17, 2.34, 6.53], [12.06, 9.83, 12.0], [7.72, 5.03, 4.54], [2.21, 13.14, 12.19], [7.98, 10.38, 8.81], [1.2, 3.45, 0.39], [8.31, 6.34, 12.41], [2.15, 7.06, 5.08], [12.11, 0.5, 2.27], [5.19, 10.24, 1.62], [4.56, 3.57, 4.27], [0.3, 12.76, 4.79], [11.38, 9.49, 3.61], [5.97, 10.62, 13.93], [1.91, 4.62, 13.09], [4.37, 8.34, 12.04], [5.65, 13.71, 6.36], [10.64, 1.89, 2.17], [4.53, 6.8, 7.55], [6.27, 5.02, 0.5], [4.42, 10.31, 12.63], [9.86, 4.91, 12.47], [7.06, 4.95, 9.01], [6.52, 0.63, 7.84], [9.95, 8.56, 6.76], [13.2, 7.17, 6.0], [8.12, 13.05, 10.77], [13.84, 10.29, 13.1], [13.21, 3.25, 6.72], [10.09, 13.54, 10.37], [6.54, 5.36, 12.68], [3.6, 13.58, 6.58], [9.69, 5.21, 5.13], [12.41, 2.79, 4.86], [1.34, 9.6, 3.07], [2.73, 5.85, 7.85], [11.29, 13.99, 5.88], [0.4, 5.96, 5.07], [10.63, 4.68, 10.65], [0.31, 1.79, 7.3], [0.66, 11.33, 6.21], [0.37, 4.69, 9.43], [8.79, 11.72, 5.31]], "Se": [[4.79, 11.83, 9.32], [2.71, 7.78, 3.1], [5.78, 8.14, 10.38], [8.47, 11.7, 1.86], [12.12, 4.34, 1.18], [10.82, 0.63, 12.01]]}}, "density": {"method": "The volume that VASP's r²SCAN+rVV10 gave after the learned potential's quench.", "known_error": "It was about 4% under the measured density in 32 chalcogenide glasses and films.", "g_per_cm3": 2.32}, "thermal_conductivity": {"method": "Calculated by the harmonic theory of Allen and Feldman, in r²SCAN+rVV10 without spin, by our plane-wave PAW DFT code. That relaxed the cell's atoms again at its volume, to 0.003 eV/Å, and found its force constants by perturbation theory, at 300 eV and Γ. They were interpolated to 4×4×4 wavevectors. The long-ranged forces of the Born charges are left out in this cell, where the filled and empty levels at that k-point, which may be a defect's, lie within 0.5 eV, and the levels there are smeared by 0.05 eV. A mode's diffusivity sums its couplings to the others by the heat flux, and we gave that sum's delta function a Gaussian's standard deviation of 0.57 meV, which is four spacings of the lower half of the modes. The modes have Bose–Einstein statistics, and the structure is frozen at every temperature. Anharmonicity, the long free paths of sound waves, any electrons' heat and a film's interfaces are left out.", "known_error": "It usually reads low, and it failed its check on changes. For about 35 chalcogenide glasses and films at room temperature, it gave a median of about 0.75 of the measured value, and 0.6 to 1.15 for eight in ten. Most bulk selenides read about 0.7, as did Ge₂Sb₂Te₅, the best-measured film, while one laboratory's films and two Te-rich glasses mostly read high. It followed the changes among bulk Ge–Ga–Se glasses, but among like tellurides it did worse than assuming none. Other temperatures are unchecked, and many such glasses soften or crystallise below 600 K.", "cautions": ["Some of these results are doubtful; see the notes after them."], "at_300_k_w_per_m_k": 0.146, "along_x_y_and_z_at_300_k_w_per_m_k": [0.135, 0.146, 0.156], "by_temperature_w_per_m_k": {"100 K": 0.131, "150 K": 0.139, "200 K": 0.143, "250 K": 0.145, "300 K": 0.146, "400 K": 0.147, "500 K": 0.148, "600 K": 0.148}, "notes_on_the_results": {"cautions": ["In this cell, some interpolated modes away from Γ are imaginary, and are left out."]}}, "run_times": ["r²SCAN+rVV10 relaxation, perturbation theory and Allen–Feldman sums in our DFT code (103 atoms): 548 s on 16 vCPUs (AMD EPYC)."]}